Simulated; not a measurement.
{"formula": "C6H8Cl8N4Pt", "space_group": "Pnnm", "property": "effective masses", "method": {"name": "r²SCAN+rVV10 without spin–orbit coupling or phonons, as the bare bands' conductivity masses, averaged over each edge's carriers at 300 K", "program": "The DFT code and BoltzTraP2 26.3.1"}, "notes": ["A carrier's mass is the harmonic mean over directions.", "The distance to the next band is the least at one k-point, among the states within 0.1 eV of the edge.", "Spin–orbit coupling on its heavy atoms can change the masses markedly.", "Spin–orbit coupling splits a degenerate valence top, and can make the holes' density-of-states mass lighter.", "Values are capped at 50 mₑ. A heavier mass is only rough, and the interpolation's noise can make it far too light.", "Coordinates of k are in the reciprocal axes of the conventional cell.", "The remaining notes are on the crystal's structure and ground state.", "In a crystal of molecules, the gap in r²SCAN+rVV10 was typically 35 to 45% narrower than by G₀W₀ in our tests.", "With spin–orbit coupling a gap in r²SCAN+rVV10 is usually too narrow, so it needn't be nearer the real one than the gap without."], "caution": "Some of these results are doubtful; see the notes after them.", "values": {"electron_mass_mₑ": 2.9, "electron_masses_by_direction_mₑ": {"along c": 1.1, "along a": 20, "along b": "over 50"}, "electron_density_of_states_mass_mₑ": 8.2, "effective_density_of_conduction_states_at_300_K_per_cm3": 5.9e+20, "conduction_bottom_at": "zone-boundary point k = (0.5, 0, 0.5)", "distance_to_the_next_conduction_band_eV": 0.0, "hole_mass_mₑ": 6.4, "hole_masses_by_direction_mₑ": {"along c": 2.3, "along a": 30, "along b": "over 50"}, "hole_density_of_states_mass_mₑ": 10, "effective_density_of_valence_states_at_300_K_per_cm3": 8.3e+20, "valence_top_at": "zone-boundary point k = (0.5, 0, 0.5)", "distance_to_the_next_valence_band_eV": 0.0}, "structure": {"cell": {"a": 7.508, "b": 15.422, "c": 6.804}, "sites": [["Pt", "2a", 0, 0, 0], ["C", "4g", 0.2441, 0.3167, 0], ["C", "4g", 0.4419, 0.2107, 0], ["C", "4g", 0.4688, 0.7126, 0], ["N", "4g", 0.2633, 0.2308, 0], ["N", "4g", 0.4053, 0.3522, 0], ["H", "4g", 0.1581, 0.1884, 0], ["H", "4g", 0.3289, 0.6981, 0], ["H", "4g", 0.4296, 0.417, 0], ["H", "4g", 0.4878, 0.1446, 0], ["Cl", "4g", 0.0499, 0.3697, 0], ["Cl", "4g", 0.115, 0.8592, 0], ["Cl", "8h", 0.2064, 0.0371, 0.2414]], "relaxed_in": "r²SCAN+rVV10", "starting_structure": "a measured one from the Crystallography Open Database"}, "ground_state": {"method": "r²SCAN+rVV10", "program": "dft", "energy_above_hull_meV_per_atom": 136, "magnetic_order": "none"}, "notes_on_the_results": {"notes": ["Electrons, whose edge lies at the zone-boundary point k = (0.5, 0, 0.5): 1.05 mₑ along c, 20.1 along a and 59 along b, with a harmonic mean of 2.94. Their density-of-states mass, with all bands and valleys, is 8.25 mₑ. Two bands meet at the edge, to within 5 meV.", "Holes, whose edge lies at the zone-boundary point k = (0.5, 0, 0.5): 2.32 mₑ along c, 30.1 along a and 140 along b, with a harmonic mean of 6.36. Their density-of-states mass, with all bands and valleys, is 10.3 mₑ. Two bands meet at the edge, to within 5 meV.", "HSE06 puts the valence top near k = (0.27, 0, 0), so the holes' masses may differ from these."], "on_the_method": {"known_error": "We have no test on crystals of molecules or on bands as narrow as its holes', whose masses depend strongly on the functional, and whose real carriers often hop as small polarons."}}, "run_times": {"this_property": ["r²SCAN+rVV10 single point with band energies, 6 runs (54 atoms, 18 k-points): from 40 s (bands at 254 k-points) to 72 s (bands at 320 k-points) on 16 vCPUs, summing to 6.0 min.", "BoltzTraP2, band interpolation and Boltzmann transport (54 atoms, 16 bands, 418 irreducible k-points): 8 s on 4 vCPUs (AMD EPYC).", "Together these used 97 vCPU-minutes."]}}